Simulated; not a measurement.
{"formula": "Y2ScCu6", "space_group": "P6/mmm", "property": "relaxed structure and formation energy", "method": {"name": "r²SCAN", "program": "dft", "known_error": "On alloys and other crystals with few anions or none in our tests, it missed measured formation enthalpies by 0.05 eV per atom and volumes by 1.5% on average. Its competing phases and elements may have used any of our builds. Put on one zero, their energies agreed within 0.13 meV per atom in nine of ten, but about one magnetic run in fifty ended in another state."}, "notes": ["A learned potential took the relaxation's first steps, and DFT finished it. No distortion of lower symmetry was looked for, except any that an order of spins or orbitals brings, so the crystal may be unstable against one.", "The hull is built from a list of measured and predicted phases of these elements, in the same method. Most of those were relaxed by a learned potential and then loosely by DFT, which in a few left the potential's cell as it was.", "In our tests the cohesive energies of 22 transition metals missed by 0.4 eV per atom on average, and a compound carries its elements' errors in proportion.", "The states at the Fermi level are averaged over about 0.1 eV.", "The formation energy is relative to hcp Y (ferromagnetic in r²SCAN, unlike the real metal; the moments lower that metal by about 40 meV per Y atom), hcp Sc (ferromagnetic in r²SCAN, unlike the real metal; the moments lower that metal by about 40 meV per Sc atom) and fcc Cu.", "Our list of phases has no other structure of this formula, so none was compared."], "structure": {"cell": {"a": 7.253, "c": 3.419}, "sites": [["Y", "2c", "1/3", "2/3", 0], ["Sc", "1a", 0, 0, 0], ["Cu", "6k", 0.3292, 0, 0.5]], "relaxed_in": "r²SCAN", "before_relaxation": {"source": "a calculated one from the Alexandria database", "space_group": "P6/mmm", "cell": {"a": 7.3, "c": 3.463}, "sites": [["Y", "2c", "1/3", "2/3", 0], ["Sc", "1a", 0, 0, 0], ["Cu", "6k", 0.3296, 0, 0.5]]}}, "values": {"formation_energy_eV_per_atom": -0.199, "energy_above_hull_meV_per_atom": 46, "cohesive_energy_eV_per_atom": 4.16, "band_gap_eV": 0.0, "states_at_fermi_level_per_eV_per_atom": 0.61, "unenhanced_sommerfeld_coefficient_mJ_per_K2_per_mol_of_atoms": 1.43, "density_g_per_cm3": 6.44, "volume_Å3_per_atom": 17.31, "magnetic_order": "none", "dimensions_of_bonding": 3, "is_polar": false, "nearest_neighbours_Å": {"Cu–Cu": 2.39, "Sc–Cu": 2.94, "Y–Cu": 2.97}, "neighbours": {"Y": "12 Cu at 2.97 Å and 2 Y at 3.42 Å", "Sc": "12 Cu at 2.94 Å and 2 Sc at 3.42 Å", "Cu": "3 Cu (2 at 2.39 and 1 at 2.48 Å), 2 Sc at 2.94 Å and 4 Y at 2.97 Å"}, "lowest_mixture_of_other_formulas": [{"formula": "YCu2", "space_group": "Imma", "share_of_atoms": 0.667, "formation_energy_eV_per_atom": -0.244, "structure_is_from": "the Materials Project"}, {"formula": "ScCu2", "space_group": "I4/mmm", "share_of_atoms": 0.333, "formation_energy_eV_per_atom": -0.245, "structure_is_from": "the Materials Project"}], "energy_above_that_mixture_meV_per_atom": 46}, "notes_on_the_results": {"notes": ["No lower state came from starting with parallel spins."]}, "run_times": {"relaxation_and_ground_state": ["The learned potential PET-MAD, first guess at the structure, which DFT may not use (9 atoms): 12 s on 4 vCPUs (AMD EPYC).", "r²SCAN single point, 5 runs (9 atoms): from 5 s (275 k-points, light settings) to 12 s (275 k-points, spin-polarised, light settings) on 4 vCPUs (AMD EPYC), summing to 45 s.", "r²SCAN relaxation (9 atoms, 275 k-points, 6 steps): 12 s on 4 vCPUs (AMD EPYC).", "r²SCAN relaxation (9 atoms, 735 k-points, 5 steps): 11 s on 16 vCPUs (AMD EPYC).", "r²SCAN single point with band energies (9 atoms, 432 k-points, bands at 140 k-points): 8 s on 16 vCPUs (AMD EPYC).", "Together these used 9.7 vCPU-minutes."]}}